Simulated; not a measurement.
{"formula": "TiIrGe", "space_group": "Pnma", "property": "orbital make-up of the electronic states", "method": {"name": "r²SCAN, with Löwdin's projections of the states", "program": "our DFT code", "known_error": "In our tests on 61 crystals, our DFT code and VASP agreed within 0.05 eV on a centre and 1 point on a share nine times in ten, but another choice of orbitals often changes a share by 10 to 60% of itself, and typically moves a centre by 0.1 eV, or by 0.3 for an early metal's d and 0.7 for a metal's p."}, "notes": ["Our DFT code projects the states on free atoms' orbitals, made orthogonal by Löwdin's method, and our own script averages over energy, so counts and shares are approximate.", "A shell's centre is the mean energy of the middle 80% of its filled states, over all its element's atoms, and its marks are the means around their 10% and 90% points. Its count includes its share of the bonds, so a formally empty shell has one too.", "Energies are from the Fermi level, and states are counted down to −12 eV, or −17 for Ti 3d, Ge 4s and Ge 4p. A shell may have gaps between its marks, so its centre is a mean and needn't be a level. Weight in a distant band can pull a mark far out, and the centre too.", "Densities of states are of both spins, and are converged to about 5%, except beside narrow peaks and in dips. Those at the Fermi level are averaged over about 0.1 eV, so beside a steep edge they take in its tail.", "The rest of the states lies in shells that aren't named, such as most elements' outer s, or in no orbital, as between the atoms. Most metals' empty p shells aren't projected on, so their neighbours' counts and shares take in part of that weight.", "These states are calculated without spin–orbit coupling, which would split Ir 5d."], "structure": {"cell": {"a": 6.295, "b": 3.943, "c": 7.363}, "sites": [["Ti", "4c", 0.0273, 0.25, 0.188], ["Ir", "4c", 0.1535, 0.25, 0.5612], ["Ge", "4c", 0.2598, 0.25, 0.8791]], "relaxed_in": "r²SCAN", "starting_structure": "a calculated one from the Materials Project"}, "values": {"filled_shells": {"Ti 3d": {"electrons_per_atom": 2.9, "centre_eV": -2.1, "lower_mark_eV": -5.7, "upper_mark_eV": -0.2}, "Ir 5d": {"electrons_per_atom": 8.1, "centre_eV": -3.54, "lower_mark_eV": -5.9, "upper_mark_eV": -1.5}, "Ge 4s": {"electrons_per_atom": 1.4, "centre_eV": -10.11, "lower_mark_eV": -11.4, "upper_mark_eV": -4.9}, "Ge 4p": {"electrons_per_atom": 3.1, "centre_eV": -4.37, "lower_mark_eV": -6.7, "upper_mark_eV": -1.3}}, "states_at_the_fermi_level_per_eV_per_atom": 0.77, "mean_states_per_eV_per_atom_in_ranges_from_the_fermi_level": {"−1.5 to 0 eV": 0.56, "−0.3 to 0 eV": 0.64, "0 to 0.3 eV": 0.78, "0 to 1.5 eV": 0.88}, "shares_at_the_fermi_level_percent": {"Ti 3d": 60, "Ir 5d": 27, "Ge 4p": 8, "Ge 4s": 1, "the rest": 4}, "states_at_the_fermi_level_per_eV_per_atom_of_its_element": {"Ti 3d": 1.4, "Ir 5d": 0.61, "Ge 4s": 0.013, "Ge 4p": 0.19}}, "ground_state": {"method": "r²SCAN", "program": "our DFT code", "energy_above_hull_meV_per_atom": 0, "magnetic_order": "none"}, "notes_on_the_results": {"notes": ["Within 1.5 eV of the Fermi level the density of states, per eV and atom and averaged over about 0.1 eV, is highest (1.36) at +1.40 eV. Within 1.5 eV of the Fermi level it is lowest (0.24) at −0.55 eV."]}, "run_times": {"this_property": ["Our DFT code, r²SCAN single point with density of states (12 atoms, 270 k-points, 1,683-point k-mesh for the density of states): 25 s on 16 vCPUs (AMD EPYC)."]}}